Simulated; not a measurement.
{"formula": "Ca", "space_group": "Fm-3m", "property": "the elastic constants, and the bulk, shear and Young's moduli", "method": {"name": "small strains, starting from the crystal as relaxed in LAK", "program": "VASP 6.6.1", "run_in": "LAK", "as_run": ["VASP strained the relaxed crystal, in LAK."], "in_general": "The cell is strained slightly along each independent direction, its atoms are relaxed, and the elastic constants are read from the stresses, in the ground state's own method and magnetic order. The moduli are Hill's means for a dense polycrystal at 0 K. They say how a perfect crystal gives at first, and nothing of when it yields or breaks. Our DFT code, VASP or ABINIT gives the forces and stresses, and our own scripts fit the constants to them. Outside our DFT code they also relax the atoms, and they correct VASP's stress for its cutoff."}, "notes": ["VASP strained the relaxed crystal, in LAK."], "caution": "Some of these results are doubtful; see the notes after them.", "structure": {"cell": {"a": 5.564}, "sites": [["Ca", "4a", 0, 0, 0]], "relaxed_in": "LAK", "starting_structure": "a measured one from the Crystallography Open Database"}, "values": {"bulk_modulus_in_GPa": 19, "shear_modulus_in_GPa": 10, "Young's_modulus_in_GPa": 26}, "notes_on_the_results": {"notes": ["Elastic constants in GPa (atoms relaxed under strains of about 2%): C₁₁ = 23.9, C₁₂ = 16.5, C₄₄ = 19.1.", "A polycrystal, by Hill's mean: bulk modulus 19.0 GPa, shear modulus 10.0 GPa, Young's modulus 25.6 GPa, Poisson's ratio 0.28. The crystal is so anisotropic that the mean is only a rough guide, since Reuss's and Voigt's bounds put the shear modulus between 7.2 and 12.9 GPa."]}, "run_times": {"this_calculation": ["The learned potential PET-OMat, finite-difference Hessian to precondition DFT's relaxation, 2 runs (1 atom): 1 s each on 4 vCPUs (AMD EPYC).", "VASP, LAK relaxation in a fixed cell for the elastic constants, 2 runs (1 atom, 21×21×21 k-mesh, 1 step): 2.1 to 2.2 min each on 16 vCPUs (Intel Xeon).", "Together these used 69 vCPU-minutes."]}}